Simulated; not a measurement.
{"formula": "SrCa3Si2", "space_group": "Pmc2_1", "property": "band gap", "method": {"name": "HSE06, without phonons or spin–orbit coupling, but for the values that name the coupling", "program": "dft"}, "structure": {"cell": {"a": 4.876, "b": 9.045, "c": 7.881}, "sites": [["Sr", "2a", 0, 0.0704, 0], ["Ca", "2a", 0, 0.3294, 0.3695], ["Ca", "2b", 0.5, 0.1801, 0.6691], ["Ca", "2b", 0.5, 0.4265, 0.043], ["Si", "2a", 0, 0.357, 0.7565], ["Si", "2b", 0.5, 0.1485, 0.28]], "relaxed_in": "r²SCAN", "starting_structure": "a calculated one from the Alexandria database"}, "values": {"band_gap_eV": 0.81, "gap_type": "direct", "valence_top_at": "Γ", "conduction_bottom_at": "Γ", "least_direct_gap_eV": 0.81, "band_gap_with_spin_orbit_eV": 0.8}, "ground_state": {"method": "r²SCAN", "program": "dft", "energy_above_hull_meV_per_atom": 6, "band_gap_eV": 0.65, "magnetic_order": "none"}, "notes_on_the_results": {"notes": ["The gap with spin–orbit coupling is HSE06's, less the 0.01 eV that the coupling takes from the gap in r²SCAN on this structure."], "on_the_method": {"known_error": "In our tests on 27 semiconductors to which it gave under 1 eV, HSE06 missed the measured gap by 0.2 eV on average."}}, "run_times": {"this_property": ["HSE06 single point with band energies (12 atoms, 54 k-points, bands at 7 k-points): 38 s on 16 vCPUs (AMD EPYC).", "r²SCAN+SOC single point with band energies (12 atoms, 54 k-points, with a search for the band edges over many further k-points): 38 s on 16 vCPUs (AMD EPYC).", "Together these used 20 vCPU-minutes.", "Of these, the runs added for a study of the band edges with spin–orbit coupling (methods run: r²SCAN+SOC) used 10 vCPU-minutes.", "A calculation may also rest on runs that weren't added for it."]}}